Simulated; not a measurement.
{"formula": "K2In3GaI6", "space_group": "C2/m", "property": "orbital make-up of the electronic states", "method": {"name": "r²SCAN+rVV10, with Löwdin's projections of the states", "program": "our DFT code", "known_error": "In our tests on 61 crystals, our DFT code and VASP agreed within 0.05 eV on a centre and 1 point on a share nine times in ten, but another choice of orbitals often changes a share by 10 to 60% of itself, and typically moves a centre by 0.1 eV, or by 0.3 for an early metal's d and 0.7 for a metal's p."}, "notes": ["Our DFT code projects the states on free atoms' orbitals, made orthogonal by Löwdin's method, and our own script averages over energy, so counts and shares are approximate.", "A shell's centre is the mean energy of the middle 80% of its filled states, over all its element's atoms, and its marks are the means around their 10% and 90% points. Its count includes its share of the bonds, so a formally empty shell has one too.", "Energies are from the valence-band top, and states are counted down to −17 eV. A shell may have gaps between its marks, so its centre is a mean and needn't be a level. Weight in a distant band can pull a mark far out, and the centre too.", "The shares of the highest filled and the lowest empty state are means over any states that are degenerate with them. Those within 0.3 eV can differ, since a flatter band nearby can outweigh that state.", "The rest of the states lies in shells that aren't named, such as most elements' outer s, or in no orbital, as between the atoms. Most metals' empty p shells aren't projected on, so their neighbours' counts and shares take in part of that weight.", "These states are calculated without spin–orbit coupling, which would split I 5p and In 5p.", "The remaining notes are on the crystal's structure and ground state.", "The gap of a halide in r²SCAN+rVV10 is typically 25 to 35% too narrow, by our tests."], "values": {"filled_shells": {"K 3p": {"electrons_per_atom": 6.0, "centre_eV": -13.67, "lower_mark_eV": -13.7, "upper_mark_eV": -13.5}, "In 5s": {"electrons_per_atom": 2.0, "centre_eV": -2.87, "lower_mark_eV": -4.5, "upper_mark_eV": -0.4}, "In 5p": {"electrons_per_atom": 1.0, "centre_eV": null, "lower_mark_eV": null, "upper_mark_eV": -1.8}, "Ga 4s": {"electrons_per_atom": 2.0, "centre_eV": -3.78, "lower_mark_eV": -5.1, "upper_mark_eV": -0.5}, "Ga 4p": {"electrons_per_atom": 1.0, "centre_eV": null, "lower_mark_eV": null, "upper_mark_eV": -1.1}, "I 5p": {"electrons_per_atom": 5.4, "centre_eV": -2.17, "lower_mark_eV": -3.7, "upper_mark_eV": -0.9}}, "shares_within_0.3_eV_of_the_valence_band_top_percent": {"I 5p": 56, "In 5s": 30, "Ga 4s": 10, "In 5p": 1, "Ga 4p": 1, "the rest": 3}, "shares_within_0.3_eV_of_the_conduction_band_bottom_percent": {"In 5p": 48, "Ga 4p": 33, "I 5p": 5, "the rest": 14}, "shares_of_the_highest_filled_state_percent": {"I 5p": 55, "In 5s": 24, "Ga 4s": 17, "In 5p": 1, "the rest": 2}, "shares_of_the_lowest_empty_state_percent": {"In 5p": 44, "Ga 4p": 39, "I 5p": 2, "the rest": 15}}, "structure": {"cell": {"a": 21.244, "b": 4.847, "c": 9.769, "beta": 103.66}, "sites": [["K", "4i", 0.336, 0, 0.1657], ["In", "2a", 0, 0, 0], ["In", "4i", 0.3308, 0, 0.6594], ["Ga", "2c", 0, 0, 0.5], ["I", "4i", 0.1587, 0, 0.5823], ["I", "4i", 0.167, 0, 0.0874], ["I", "4i", 0.4964, 0, 0.7373]], "relaxed_in": "r²SCAN+rVV10", "starting_structure": "a calculated one from the Alexandria database"}, "ground_state": {"method": "r²SCAN+rVV10", "program": "our DFT code", "energy_above_hull_meV_per_atom": 75, "magnetic_order": "none"}, "notes_on_the_results": {"notes": ["Part of In 5p lies far down, among the s bands, which pull its lower mark down to −12.3 eV, and can pull its centre too, which comes out at −3.73 eV, so neither is given as a value.", "Part of Ga 4p lies far down, among the s bands, which pull its lower mark down to −12.3 eV, and can pull its centre too, which comes out at −3.55 eV, so neither is given as a value.", "The highest energy at which K 3p holds most of the states is −13.58 eV, and the next band begins 0.95 eV above that."]}, "run_times": {"this_property": ["Our DFT code, r²SCAN+rVV10 single point with density of states (12 atoms, 108 k-points, 864-point k-mesh for the density of states): 1.9 min on 16 vCPUs (Intel Xeon)."]}}